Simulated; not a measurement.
{"formula": "NiPS3", "space_group": "C2/m", "property": "Raman spectrum", "method": {"name": "harmonic modes at Γ, from force constants by displacements in r²SCAN+rVV10, and Raman tensors by perturbation theory in PBEsol, with Placzek's formula for a powder's areas at 532 nm and 300 K, off resonance", "program": "The DFT code, with our own scripts for the modes, their symmetries and their areas", "known_error": "In our tests on 11 magnets with a gap, ten of them with a U, half of 62 measured Raman lines were met within 1.2%, and nine in ten within 3.8%."}, "notes": ["Strongest means of largest area. Widths aren't calculated, and a narrow line may stand taller.", "At third order the DFT code takes a magnet only in a GGA without a U, whose gap is usually far too narrow, and the response may then be several times too large. So the lines' areas, the permittivity and any longitudinal frequency are unsettled, and nothing that rests on them counts as a value.", "Only a few kinds of bond are examined in naming a mode's motion, so it may also stretch others.", "Scattering by magnons is left out.", "The remaining notes are on the crystal's structure and ground state.", "Without a U, the gap in r²SCAN+rVV10 of a compound with moments on an open d shell can be several times too narrow.", "r²SCAN+rVV10 can choose the wrong magnetic order, or give one to a crystal that really has none."], "caution": "Some of these results are doubtful; see the notes after them.", "values": {"lines_allowed_by_symmetry": 15, "strongest_line_cm-1": null, "strongest_line_percent_of_area": null, "strongest_line_efficiency_1e-9_per_cm_per_sr": null, "total_efficiency_1e-9_per_cm_per_sr": null, "lines": [{"frequency_cm-1": 117, "symmetry": "Bg", "area_percent_of_strongest": null, "kinetic_energy_and_motion": "Ni 76%, S 24%"}, {"frequency_cm-1": 132, "symmetry": "Ag", "area_percent_of_strongest": null, "kinetic_energy_and_motion": "S 71%, Ni 20%; turns P₂S₆ groups"}, {"frequency_cm-1": 133, "symmetry": "Bg", "area_percent_of_strongest": null, "kinetic_energy_and_motion": "S 74%, Ni 16%; turns P₂S₆ groups"}, {"frequency_cm-1": 175, "symmetry": "Ag", "area_percent_of_strongest": null, "kinetic_energy_and_motion": "Ni 73%, S 24%"}, {"frequency_cm-1": 180, "symmetry": "Bg", "area_percent_of_strongest": null, "kinetic_energy_and_motion": "Ni 76%, S 21%"}, {"frequency_cm-1": 223, "symmetry": "Bg", "area_percent_of_strongest": null, "kinetic_energy_and_motion": "S 78%, Ni 21%; turns P₂S₆ groups"}, {"frequency_cm-1": 236, "symmetry": "Bg", "area_percent_of_strongest": null, "kinetic_energy_and_motion": "S 83%; bends P₂S₆ groups"}, {"frequency_cm-1": 237, "symmetry": "Ag", "area_percent_of_strongest": null, "kinetic_energy_and_motion": "S 85%; bends P₂S₆ groups"}, {"frequency_cm-1": 255, "symmetry": "Ag", "area_percent_of_strongest": null, "kinetic_energy_and_motion": "S 99%; bends P₂S₆ groups"}, {"frequency_cm-1": 280, "symmetry": "Bg", "area_percent_of_strongest": null, "kinetic_energy_and_motion": "S 81%, P 19%; bends P₂S₆ groups"}, {"frequency_cm-1": 282, "symmetry": "Ag", "area_percent_of_strongest": null, "kinetic_energy_and_motion": "S 81%, P 18%; bends P₂S₆ groups"}, {"frequency_cm-1": 383, "symmetry": "Ag", "area_percent_of_strongest": null, "kinetic_energy_and_motion": "S 86%"}, {"frequency_cm-1": 555, "symmetry": "Ag", "area_percent_of_strongest": null, "kinetic_energy_and_motion": "P 60%, S 39%; stretches P–S antisymmetrically"}, {"frequency_cm-1": 557, "symmetry": "Bg", "area_percent_of_strongest": null, "kinetic_energy_and_motion": "P 60%, S 39%; stretches P–S antisymmetrically"}, {"frequency_cm-1": 574, "symmetry": "Ag", "area_percent_of_strongest": null, "kinetic_energy_and_motion": "P 84%, S 16%"}], "optical_modes_by_where_symmetry_allows_them": {"Raman": "8Ag + 7Bg", "infrared": "5Au + 7Bu"}, "mean_electronic_permittivity_in_PBEsol": null}, "structure": {"cell": {"a": 5.806, "b": 10.053, "c": 6.628, "beta": 106.88}, "sites": [["Ni", "4g", 0, 0.1666, 0], ["P", "4i", 0.4424, 0, 0.8295], ["S", "4i", 0.2384, 0, 0.241], ["S", "8j", 0.2516, 0.3287, 0.2403]], "relaxed_in": "r²SCAN+rVV10", "starting_structure": "a calculated one from the Materials Project"}, "ground_state": {"method": "r²SCAN+rVV10", "program": "dft", "energy_above_hull_meV_per_atom": 0, "magnetic_order": "antiferromagnetic"}, "notes_on_the_results": {"notes": ["By the unsettled areas, the line of largest area, at 255 cm⁻¹ and of symmetry Ag, has an efficiency of 74119 × 10⁻⁹ per cm and steradian, and 44% of the area of all the lines. Together, they have 167280 × 10⁻⁹ per cm and steradian.", "In the vibration at 255 cm⁻¹, with the largest move of an atom taken as 0.1 Å, the first-order changes of length include +0.03 Å for P–P (2.16 Å long) and +0.06 to +0.07 Å for Ni–S (2.44 to 2.45 Å long).", "For the three strongest lines by the unsettled areas, the sites with at least 15% of the kinetic energy are: S2 (60%) and S1 (39%) in the Ag line at 255 cm⁻¹; P (84%) in the Ag line at 574 cm⁻¹; S2 (56%) and S1 (29%) in the Ag line at 383 cm⁻¹. An element's sites are numbered in the structure's order.", "With a least direct gap of only 0.70 eV in PBEsol, the Raman strengths are rough, and in our test a gap of 1.2 eV gave ZnO the wrong strongest line. They grow fast as a gap narrows, so any error in the gap shows in them, and a laser of 2.33 eV that is near the real gap, or above it, gives other strengths, by resonance.", "A separate calculation of its harmonic spectrum, by frozen waves, found no imaginary mode at its own wavevectors."]}, "run_times": {"this_property": ["r²SCAN+rVV10 finite-difference Γ-point phonons with their ground state (20 atoms, 48 k-points, spin-polarised): 27 min on 16 vCPUs (AMD EPYC).", "PBEsol single point (20 atoms, 24 k-points, spin-polarised): 13 s on 4 vCPUs (AMD EPYC).", "PBEsol single point (20 atoms, 96 k-points, spin-polarised): 10 s on 16 vCPUs (AMD EPYC).", "PBEsol DFPT Raman tensors and χ⁽²⁾ with their ground state (20 atoms, 48 k-points, 480-point k-mesh for the field's response in a reduced basis, spin-polarised): 81 min on 32 vCPUs (AMD EPYC).", "PBEsol single point with band energies, 3 runs (20 atoms, 96 k-points, spin-polarised): from 17 s (bands at 35 k-points) to 35 s (bands at 128 k-points) on 16 vCPUs (AMD EPYC), summing to 73 s.", "Together these used 51 vCPU-hours."]}}